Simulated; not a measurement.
{"defect": "a dangling bond on Si, backed by three N", "passivant": "OH", "place": "1.0 Å into the amorphous Si₃N₄ from interface 2, the N face, (000-1), of Al₀.₂₅Ga₀.₇₅N under Si₃N₄", "stack": "Si₃N₄ on the polar faces of Al₀.₂₅Ga₀.₇₅N", "series": ["one dangling bond's passivants (at H168, a dangling bond on Si, backed by three N) in a stack of Si₃N₄ on the polar faces of Al₀.₂₅Ga₀.₇₅N, by the passivant", "OH on the dangling bonds in a stack of Si₃N₄ on the polar faces of Al₀.₂₅Ga₀.₇₅N", "OH, at the dangling bond that H168 leaves in a stack of Si₃N₄ on the polar faces of Al₀.₂₅Ga₀.₇₅N, and in stacks of the same bonding, by the channel's share of Al"], "model": "The clean cell has 292 atoms and is 11.5 × 11.5 Å in the plane. It repeats 12 Å of Al₀.₂₅Ga₀.₇₅N and 11 Å of amorphous Si₃N₄, with no vacuum. In the plane the Al₀.₂₅Ga₀.₇₅N has r²SCAN's lattice constant of GaN (a = 3.184 Å). About a quarter of each plane's cations are Al, at random, but its band edges are an ordered alloy's. The film is one small network of about 3.0 g/cm³, which stands in for the glass. 10% of its atoms are H, which its band edges and permittivity leave out. Interface 1 has ten Ga–N and three Al–N bonds to the film. Interface 2 has seven N–Si bonds to the film, with three threefold N atoms left unbonded to it. Both faces' bonding was chosen by counting electrons, to fill every bond and to offset the crystal's polarisation. In r²SCAN the highest filled level, which lies mostly on N in the film, is 0.5 eV over the channel's valence edge. The cell has one twofold N atom, five fourfold N atoms and one fivefold Si atom. The cell has the bonds of a model of Si₃N₄ on the polar faces of GaN. That is one of 48 networks that were annealed by switching bonds under a model of springs, with 21 H atoms on chosen sorts of site. The learned potential PET-MAD relaxed the lowest, and r²SCAN chose among eight for a low energy, a clean gap, a small field in the channel and a usual density. The cell was aged until 47 anneals and pushes with PET-MAD proposed nothing that r²SCAN put 0.01 eV lower. r²SCAN then relaxed its atoms and its period. A real interface has many local structures, and this is only one.", "method": "Plane-wave PAW DFT in our DFT code, with waves that fade out about a cutoff of 510 eV and end at 561, the one k-point (¼, ¼, ¼) and 0.01 eV of Gaussian smearing. The meta-GGA r²SCAN and the screened hybrid HSE06 each relaxed all the atoms, at a fixed lattice. The learned potential PET-MAD, which knows no charge, relaxed 12 starts of the bare defect and 50 with the passivant, and proposed their forms. Rough neutral single points, and then the relaxed states' orbitals, suggested which charges could be stable with the Fermi level between about 0.0 and 5.0 eV on HSE06's scale below. No charge past ±4 was tried, nor past ±2 in a cell that differs from the clean one only by an O atom or an added H. r²SCAN relaxed the likeliest forms, and any that were built by rule, with the charge +1, 0 or −1 when bare and +2, +1 or 0 with the passivant. In each charge that the passivated one held, it also relaxed any new form among the lowest two that another learned potential found from those forms and 32 or more distortions. For the passivated defect that search had two rounds, whose starts and forms are counted together, repeats included. The second had more and other distortions, and handed up to twice as many forms to r²SCAN. HSE06 relaxed the lowest of them, and further starts. Each charge's lowest state was then solved again with a free spin and a search for lower electronic states. A charge counts only if it stays at the defect, and its periodic images are removed by this study's own solution of Komsa and Pasquarello's model for layered dielectrics. The single points are only of the charges that HSE06 holds. So small a cell can't show a shallow level. A layer's band edges are calculated apart, in the same functional on a k-mesh, and lined up by the potential at its inner atoms. They are the bulk material's, and lack a thin layer's confinement, though a monolayer's are those of the lone sheet. A crystal's have r²SCAN's shift from spin–orbit coupling, which nothing else has, and a glass's lie in the tails of its bands. No energy has vibrations or temperature.", "known_errors": "Against 10 measured activation energies of H₂'s reaction with dangling bonds and of the H's loss, with zero-point terms, HSE06 was 0.35 eV off on average (16% of their size). That missed our marks, but beat predicting no change between like cases. The others' mean misses were: HISS 0.36 eV (17%), r²SCAN 0.39 eV (18%). At the Si and Ge of a channel, its barriers counted from H₂ in the gas were on average 0.33 eV too low (21%), and its energies to free an H atom 0.48 eV too high (18%). Some of the measured barriers count from H₂ dissolved in the oxide, which could move that first error by 0.1 eV (6%) either way. Those are all in Si, SiGe, SiC or SiO₂, and no other material's, passivant's or step's energy was checked. r²SCAN's anharmonic X–H stretches were on average 2.6% from 12 measured ones, some of them on free surfaces. That failed our check, as it did no better between like cases than predicting no change. Against 10 measured levels of dangling bonds at Si and SiC under SiO₂, HSE06 was 0.58 eV off on average (28% of the gap). That failed our check, as it did no better between like cases than predicting no change. On Si its +1/0 levels were on average 0.31 eV too low (28%), and its 0/−1 levels 0.13 eV too high (12%). On SiC those of a C adatom over a second-layer C, which may not be the measured centre, were 2.01 eV too high (62%). On the hollow site, which was tried afterwards, its +1/0 level was 0.43 eV too low (13%), and its 0/−1 level 0.92 eV too high (28%). Against 46 measured levels of main-group defects in bulk crystals, placed in the middle of such stacks' channels, HSE06 gave a value for 43, and was 0.13 eV off on average (7% of the gap). That missed our marks, but beat predicting no change between like cases. Against 24 measured levels of transition metals placed likewise, HSE06 was 0.18 eV off on average (13% of the gap). That passed our check. Against 9 measured levels in insulators, which are less surely assigned, HSE06 gave a value for 7, and was 0.54 eV off on average (8% of the insulator's calculated gap), mostly too low. That missed our marks, but beat predicting no change between like cases. Against 36 measured valence offsets at insulators, HSE06 was 0.73 eV off on average (36% of their size), mostly too low. That missed our marks, but beat predicting no change between like cases. HSE06's isotropic hyperfine couplings were a median of 22% from 9 measured ones. That missed our marks, but beat predicting no change between like cases. This stack's HSE06 barrier for holes from Al₀.₂₅Ga₀.₇₅N into amorphous Si₃N₄, at its (0001) face, is 0.83 eV (19% of the latter layer's calculated gap) under one laboratory's measurement. This stack's HSE06 barrier for electrons from Al₀.₂₅Ga₀.₇₅N into amorphous Si₃N₄, at its (0001) face, is 0.70 eV (94%) over one laboratory's measurement. At the nitride's K centre (a dangling bond on Si with three N behind it), HSE06 had the neutral's spin on that Si, as measured, at 6 of 6 sites, and the measured negative U at 2 of 6 sites (with no value at 1). The mean of its two levels was 1.22 eV too low (27% of the gap). This is no independent check. A 4×4 k-mesh moved r²SCAN's formation energies of seven defects by up to 0.03 eV (about 1%) in a stack on Si that is 12 Å wide, and a Si vacancy's by 0.18 eV (about 5%) in one of 11 Å. The search for forms had one round unless the method says two, and it can miss a lower one, above all in a glass. After one round, a harder search put some charge over 0.1 eV lower in r²SCAN in 18 of 70 random defects, by 0.55 eV on average (19% of those formation energies) and up to 1.3. After two, a third round did so in 8 of 50 others, by 0.47 eV on average (23% of those formation energies) and up to 1.0. A state with fewer than two unpaired electrons had our DFT code's light search for lower electronic states, and its standard one lowered none of 180 such states. In 139 defects, VASP's r²SCAN levels on the same structures differed by 0.02 eV on average (0.8% of the first layer's HSE06 gap). In 73 cases drawn at random, a wider search from another seed found a passivated form over 0.1 eV lower in r²SCAN for 21, by up to 3.44 eV (74% of its binding energy). In 69 cases, VASP's r²SCAN binding energy on the same structures differed by 0.03 eV on average (0.5%).", "notes": ["The stack was built round an H atom at this site, so a larger passivant may have less room than one that was there as the insulator grew.", "In each charge the search preferred forms in which the passivant stays as a cap on that atom. One with other bonds can be lower.", "In HSE06 the valence band of amorphous Si₃N₄ reaches into the gap of Al₀.₂₅Ga₀.₇₅N, to 0.53 eV, so a level or a Fermi level under that lies in that band.", "With the passivant: Other charges were tried only in r²SCAN, which gave none that HSE06 took up. This cell can't show a shallow level."], "conventions": "Edges, levels and orbitals count from each functional's own valence edge of Al₀.₂₅Ga₀.₇₅N, where that layer comes nearest to the bare defect. A built-in field makes that edge vary with depth, which moves any energy that changes the charge. A binding energy is what it takes to remove the passivant, and a reaction energy is negative where passivation gives energy off. An energy at an edge or at mid-gap has the Fermi level there in Al₀.₂₅Ga₀.₇₅N, and each defect in its lowest held charge. Atoms keep their numbers in the clean stack, added ones follow those, and z runs across the layers. Each near atom is at its periodic image nearest the defect, so a bond may cross the cell's edge. An IAO charge is an atom's charge in our DFT code's intrinsic atomic orbitals.", "band_edges_eV": {"HSE06": {"Al₀.₂₅Ga₀.₇₅N": {"valence": 0.0, "conduction": 3.72}, "amorphous Si₃N₄": {"valence": 0.53, "conduction": 4.98}}, "HISS": {"Al₀.₂₅Ga₀.₇₅N": {"valence": 0.0, "conduction": 4.6}, "amorphous Si₃N₄": {"valence": 0.49, "conduction": 5.76}}, "TASK": {"Al₀.₂₅Ga₀.₇₅N": {"valence": 0.0, "conduction": 3.68}, "amorphous Si₃N₄": {"valence": 0.62, "conduction": 5.13}}, "r²SCAN": {"Al₀.₂₅Ga₀.₇₅N": {"valence": 0.0, "conduction": 2.9}, "amorphous Si₃N₄": {"valence": 0.61, "conduction": 4.17}}, "G₀W₀ from HSE06, in the bulk crystal, on HSE06's scale, with no like correction to the defect's levels": {"known_error": "G₀W₀'s edges aren't shown to be better than the hybrids'. It has no vertex terms or vibrations, its gap of Si is 1.41 eV, or 26% over the 1.12 measured at room temperature, and a start from r²SCAN made seven crystals' gaps 6 to 15% narrower.", "Al₀.₂₅Ga₀.₇₅N": {"valence": -0.83, "conduction": 3.66}}}, "binding_energy_eV": {"against a free OH radical": {"with both in charge 0": {"HSE06": 5.54, "HISS": 5.72, "r²SCAN": 5.65}, "at the valence edge": {"HSE06": 2.31, "HISS": 2.14, "r²SCAN": 3.11}, "at mid-gap": {"HSE06": 4.17, "HISS": 4.44, "r²SCAN": 4.56}, "at the conduction edge": {"HSE06": 5.26, "HISS": 5.14, "r²SCAN": 5.65}}}, "reaction_energy_at_mid-gap_eV": {"exchanging atoms with O₂ molecules and H₂ molecules": {"HSE06": -3.78, "HISS": -4.22, "r²SCAN": -4.11}, "from H₂O, giving off 1/2 H₂": {"HSE06": -1.17, "HISS": -1.46, "r²SCAN": -1.62}}, "effect on the gap of Al₀.₂₅Ga₀.₇₅N": {"bare, it has a deep level in the gap; with the passivant, it is neutral across the gap": ["HSE06", "HISS", "r²SCAN"]}, "lowest_held_charges_as_the_Fermi_level_rises_through_that_gap": {"bare": {"HSE06": ["+1", "0", "−1"], "HISS": ["+1", "0", "−1"], "TASK": ["+1", "0", "−1"], "r²SCAN": ["+1", "0"]}, "passivated": {"HSE06": ["0"], "HISS": ["0"], "r²SCAN": ["0"]}}, "charge_transition_levels_eV": {"bare": {"+1/0": {"HSE06": 3.23, "HISS": 3.58, "TASK": 2.84, "r²SCAN": 2.54}, "0/−1": {"HSE06": 3.44, "HISS": 4.03, "TASK": 3.32, "r²SCAN": 2.93}}, "passivated": "No deep level was found."}, "agreement_of_the_functionals": {"spread_of_the_binding_energy_at_mid-gap": "0.39 eV, or 9% of HSE06's binding energy", "all_give_the_reaction_with_the_elements_one_sign": true, "all_give_one_effect_on_the_gap": true}, "bare_at_mid-gap_in_HSE06": [{"charge": "+1", "net_spin_moment_mu_B": 0, "atoms": [{"atom": "Si167", "bonds_angstrom": {"N259": 1.722, "N248": 1.753, "N8": 1.784, "N7": 1.938}, "bond_angles_degrees": [94.6, 105.6, 111.0, 113.3, 114.6, 116.6], "iao_charge": 1.46, "iao_charge_in_the_clean_stack": 1.28}], "new_bonds_angstrom": {"N7–Si167": 1.94}, "largest_move_of_a_host_atom_angstrom": {"within 5 Å": 1.27, "beyond": 0.14}, "included_correction_for_periodic_images_eV": 0.1}], "passivated_in_HSE06": [{"charge": "0", "net_spin_moment_mu_B": 0, "atoms": [{"atom": "O293", "bonds_angstrom": {"H294": 0.966, "Si167": 1.634}, "bond_angles_degrees": [123.3], "iao_charge": -0.83}, {"atom": "H294", "bonds_angstrom": {"O293": 0.966}, "iao_charge": 0.38}, {"atom": "Si167", "bonds_angstrom": {"O293": 1.634, "N8": 1.75, "N259": 1.752, "N248": 1.804}, "bond_angles_degrees": [97.7, 107.8, 109.4, 109.8, 116.0, 116.0], "iao_charge": 1.56, "iao_charge_in_the_clean_stack": 1.28}], "new_bonds_angstrom": {"Si167–O293": 1.63, "O293–H294": 0.97}, "largest_move_of_a_host_atom_angstrom": {"within 5 Å": 0.1, "beyond": 0.02}, "included_correction_for_periodic_images_eV": 0.0, "near_atoms_angstrom": {"O293": [-0.11, 0.39, 0.2], "H294": [-0.05, 0.8, -0.67], "Si167": [0.16, -1.19, 0.47], "N248": [1.72, -1.63, -0.31], "H163": [-0.65, 1.87, 1.4], "N8": [0.17, -1.14, 2.22], "N259": [-1.1, -2.28, -0.07], "N273": [-0.2, -1.03, -2.33], "H174": [2.3, 1.37, 1.36], "N271": [-0.72, 1.96, -2.22], "Si227": [-1.37, 0.32, -2.71], "N252": [1.87, 0.93, -2.24], "Al23": [-1.16, 0.12, 2.9], "N11": [-0.69, 1.91, 2.42], "Si189": [1.48, -1.9, -2.05], "Si195": [-0.73, -2.57, -1.73], "Ga26": [1.91, -0.58, 2.89], "Si230": [3.07, 1.44, -1.02], "Si212": [0.88, 2.19, -2.79], "Si219": [3.33, -1.54, 0.34], "Ga20": [-0.24, -2.96, 2.85]}}], "hydrogen's_vibrations_in_r²SCAN": {"charge": "0", "stretches_with_only_that_bond's_atoms_moving_per_cm": [{"bond": "O293–H294", "length_angstrom": 0.968, "with_H": {"harmonic": 3618, "anharmonic_fundamental": 3376}, "with_D": {"harmonic": 2634, "anharmonic_fundamental": 2506}}]}, "higher_forms_with_the_passivant": {"charge 0": {"r²SCAN": [{"eV_higher": 0.27, "net_spin_moment_mu_B": 0, "new_bonds_angstrom": {"Si167–O293": 1.65, "O293–H294": 0.97}}]}}, "charges_tried_and_not_held_with_the_passivant": {"r²SCAN": {"+2": "a hole lay in the stack's own filled states, wholly or in part", "+1": "a hole lay in the stack's own filled states, wholly or in part"}}, "run_times": ["r²SCAN relaxation in our DFT code, 13 runs (291 to 293 atoms): 58 to 659 s each on 16 vCPUs (AMD EPYC, Intel Xeon).", "search of the defect's forms with the learned potential PET-MAD, 3 runs (291 to 293 atoms): 282 to 608 s each on 16 vCPUs (AMD EPYC, Intel Xeon).", "r²SCAN single point with a search for lower states in our DFT code, 5 runs (291 to 293 atoms): 137 to 439 s each on 16 vCPUs (AMD EPYC, Intel Xeon).", "r²SCAN rough single points on the proposed forms in our DFT code, 3 runs (291 to 293 atoms): 36 to 137 s each on 16 vCPUs (AMD EPYC, Intel Xeon).", "HSE06 relaxation in our DFT code, 2 runs (292 to 293 atoms): 342 to 455 s each on 16 vCPUs (AMD EPYC).", "HSE06 single point with a search for lower states in our DFT code, 4 runs (291 to 292 atoms): 37 to 44 s each on one H200.", "HSE06 relaxation in our DFT code, 3 runs (291 atoms): 22 to 30 s each on one H200.", "HISS single point with a search for lower states in our DFT code, 4 runs (291 to 292 atoms): 51 to 62 s each on one H200.", "TASK single point with a search for lower states in our DFT code, 4 runs (291 to 292 atoms): 134 to 349 s each on 16 vCPUs (AMD EPYC, Intel Xeon).", "relaxations with a learned potential, and not DFT, 2 runs (293 atoms): 10 to 15 s each on one shared H100.", "HSE06 single point with a search for lower states in our DFT code (293 atoms): 1,897 s on 32 vCPUs (Intel Xeon).", "HISS single point with a search for lower states in our DFT code (293 atoms): 2,244 s on 32 vCPUs (Intel Xeon).", "r²SCAN displacements of hydrogen in our DFT code (293 atoms): 412 s on 16 vCPUs (Intel Xeon 6975P-C)."]}